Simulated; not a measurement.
{"formula": "GeNTe", "space_group": "C2/m", "property": "effective masses", "method": {"name": "r²SCAN+rVV10 without spin–orbit coupling or phonons, as the bare bands' conductivity masses, averaged over each edge's carriers at 300 K", "program": "The DFT code and BoltzTraP2 26.3.1", "known_error": "In our tests against HSE06 with spin–orbit coupling, r²SCAN's mean masses were 8% off for the electrons of 12 semiconductors and 13% off for the holes of nine, which were mostly too light."}, "notes": ["The layers lie in the ab plane.", "A carrier's mass is the harmonic mean over directions.", "The distance to the next band is the least at one k-point, among the states within 0.1 eV of the edge.", "Spin–orbit coupling on its heavy atoms can change the masses markedly.", "Coordinates of k are in the reciprocal axes of the conventional cell."], "caution": "The crystal's structure or ground state is in some doubt; see the notes after the results.", "structure": {"cell": {"a": 5.959, "b": 5.957, "c": 9.375, "beta": 102.46}, "sites": [["Ge", "4i", 0.2071, 0, 0.3731], ["N", "4i", 0.0927, 0, 0.0229], ["Te", "4i", 0.3069, 0, 0.6674]], "relaxed_in": "r²SCAN+rVV10", "starting_structure": "a calculated one from the Alexandria database"}, "values": {"electron_mass_mₑ": 0.12, "electron_masses_by_direction_mₑ": {"along b": 0.082, "along a": 0.083, "normal to the ab plane": 15}, "electron_mass_within_layers_mₑ": 0.082, "electron_density_of_states_mass_mₑ": 1.4, "effective_density_of_conduction_states_at_300_K_per_cm3": 4e+19, "conduction_bottom_at": "near k = (0.43, 0.43, −0.62)", "distance_to_the_next_conduction_band_eV": 0.0, "hole_mass_mₑ": 0.068, "hole_masses_by_direction_mₑ": {"along b": 0.045, "along a": 0.046, "normal to the ab plane": 7.2}, "hole_mass_within_layers_mₑ": 0.045, "hole_density_of_states_mass_mₑ": 0.56, "effective_density_of_valence_states_at_300_K_per_cm3": 1.1e+19, "valence_top_at": "near k = (0.38, 0.38, 0.14)", "distance_to_the_next_valence_band_eV": 1.15}, "ground_state": {"method": "r²SCAN+rVV10", "program": "dft", "energy_above_hull_meV_per_atom": 170, "magnetic_order": "none"}, "notes_on_the_results": {"notes": ["The interpolation failed our checks on a uniform k-mesh of 384 points, so these masses are from one of 980, with any finer points near the band edges.", "The remaining notes are on the crystal's structure and ground state.", "In r²SCAN+rVV10, a gap as narrow as this crystal's is often half the real one, or less."]}, "run_times": {"this_property": ["r²SCAN+rVV10 single point with band energies, 10 runs (6 atoms, 144 k-points): from 6 s (bands at 113 k-points) to 17 s (bands at 793 k-points) on 16 vCPUs (AMD EPYC), summing to 1.8 min.", "r²SCAN+rVV10 single point with band energies, 2 runs (6 atoms, 144 k-points, bands at 2 k-points): 8 to 11 s each on 4 vCPUs (AMD EPYC).", "BoltzTraP2, band interpolation and Boltzmann transport (6 atoms, 3 bands, 627 irreducible k-points): 10 s on 4 vCPUs (AMD EPYC).", "BoltzTraP2, band interpolation and Boltzmann transport (6 atoms, 3 bands, 1,786 irreducible k-points): 30 s on 32 vCPUs (AMD EPYC).", "Together these used 46 vCPU-minutes."]}}